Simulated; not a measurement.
{"formula": "K2TcI6", "space_group": "P2_1/c", "property": "altermagnetism and spin splitting", "method": {"name": "r²SCAN+rVV10", "program": "dft", "known_error": "Its classing of a given order agreed with a second analysis for all 137 antiferromagnets in our tests, and r²SCAN overstated the largest splitting by 40% in the one metal that we set against photoemission (Yang et al., arXiv:2405.12575)."}, "notes": ["A mean splitting is over a k-mesh with points where symmetry allows no splitting, which in our tests made it typically 5% too low, and can hide most of a small one.", "The remaining notes are on the crystal's structure and ground state.", "Without a U, the gap in r²SCAN+rVV10 of a compound with moments on an open d shell can be several times too narrow.", "With spin–orbit coupling a gap in r²SCAN+rVV10 is usually too narrow, so it needn't be nearer the real one than the gap without.", "r²SCAN+rVV10 can choose the wrong magnetic order, or give one to a crystal that really has none."], "caution": "The crystal's structure or ground state is in some doubt; see the notes after the results.", "structure": {"cell": {"a": 7.715, "b": 7.965, "c": 13.52, "beta": 124.19}, "sites": [["K", "4e", 0.2777, 0.0705, 0.7508], ["Tc", "2a", 0, 0, 0], ["I", "4e", 0.1696, 0.501, 0.7408], ["I", "4e", 0.2216, 0.7128, 0.0288], ["I", "4e", 0.3259, 0.1943, 0.0361]], "relaxed_in": "r²SCAN+rVV10", "starting_structure": "a measured one from the Crystallography Open Database"}, "values": {"is_altermagnet": true, "largest_spin_moment_within_a_sphere_μB": 2.36, "wave_type": "d", "mean_splitting_in_the_top_1_eV_of_filled_states_eV": 0.015, "mean_splitting_in_the_bottom_1_eV_of_empty_states_eV": 0.006, "largest_splitting_in_those_filled_states_eV": 0.108, "is_clearly_below_other_sorts_of_order": true, "best_other_order_less_best_altermagnet_meV_per_magnetic_atom": 0.7}, "ground_state": {"method": "r²SCAN+rVV10", "program": "dft", "energy_above_hull_meV_per_atom": 0, "magnetic_order": "antiferromagnetic"}, "notes_on_the_results": {"notes": ["In the calculated order, spins are parallel out to 7.72 Å, and opposed in all of the Tc–Tc pairs at 7.85 Å and in all at 7.90 Å. The real crystal's pattern can be another.", "It is an altermagnet, of d-wave type. No translation or inversion takes one spin's atoms to the other's, but a twofold screw rotation does. So the two spins' bands are split, with a sign that changes across two surfaces through Γ. Of the orders that were searched, the best that isn't an altermagnet lies 0.7 meV per Tc higher. That compares the best order of each sort on the structure and k-points of the search's rougher runs, and so leaves out what each gains by relaxing. An order that alternates from cell to cell is no altermagnet. For each of the 7 distinct ways to double the cell, the one that is most like this order was also run, with no atom moved from this order's own relaxed structure. The lowest of those, which alternates across the (110) planes, lies 0.7 meV per Tc higher. The energy that is given for the best other order counts the lowest of the doubled cells too.", "The splittings leave out spin–orbit coupling, and are between each band and the same band of the other spin at its k-point. The largest splitting found in the top 1 eV of the filled states is 0.11 eV, between −1.10 and −1.00 eV from the valence top, at a point near k = (0.33, 0.2, 0). Bands are paired in order of energy, which understates a splitting where they cross. Here k is in the reciprocal axes of the conventional cell.", "The remaining notes are on the crystal's structure and ground state.", "An estimate puts this formula's other structure higher. It rests on a stored DFT result in the DFT code's r²SCAN, shifted by a fit to the scale of the DFT code's r²SCAN+rVV10. Only the shift depends on a structure that a learned potential relaxed.", "The ground state's band edges weren't searched for again with spin–orbit coupling, so its gap with that may be too wide."]}, "run_times": {"this_property": ["r²SCAN+rVV10 single point, 8 runs (spin-polarised): from 23 s (18 atoms, 32 k-points) to 78 s (36 atoms, 16 k-points) on 16 vCPUs (AMD EPYC), summing to 6.0 min."]}}